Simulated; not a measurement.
{"material": "amorphous SiO₂/largely crystalline HfO₂ with an oxide layer of 50% Sr and 50% V", "family": "dipole layers between amorphous silica and largely crystalline hafnia", "design": {"dopant": "V", "codopant": "Sr", "share": 50}, "added_cations_1e14_per_cm2": {"Sr": 3.63, "V": 3.63}, "method": "Learned potentials made this structure. NEP89 quenched the two films, and PET-MAD relaxed them, and then, with every mass set to 25 u, melted the middle of the stack at 5000 K, held it at 3200 K for 4.5 ps, cooled it to 1400 K in 9 ps and then to 100 K, and relaxed it. r²SCAN at 500 eV (PAW, Γ point, dipole correction) then relaxed it for up to 12 steps, towards 0.12 eV/Å. Atoms tagged 0 stayed where the potentials put them, and those tagged 2 moved as one body. The undoped stacks' and crystalline oxides' values were calculated beforehand in the DFT code, with the same PAW files. A threshold shift is the vacuum step of a blank, which is the same stack with a layer of HfO₂, less this stack's.", "check_against_measurements": "This method missed its check: for six elements, differences between mean shifts were 0.32 V off, where 0.25 was allowed and predicting no change gives 0.44. That supports a large change's direction, and not its size. The other quantities are unchecked. Measured with Sr alone, in other stacks: the most negative of five caps of unknown dose (Kirsch et al., Applied Physics Letters, 2008), whose shifts were 0.25 to 0.6 V in size (Sivasubramani et al., VLSI Symposium 2007). No measured shift was compared for V.", "limits": "There is no silicon channel, gate metal or fixed charge, and the layer was put at the interface by hand. The potentials have no explicit long-range electrostatics. PET-MAD's energies favour large dipoles more than r²SCAN's do, so it probably exaggerates differences between layers. The slab's free faces can set its gap. The melt's height is fixed by an assumed volume for each oxide, which the added thickness mostly repeats.", "note": "This is one small glass. Its step scatters from glass to glass by 0.6 to 1.2 V, depending on the layer, so only the mean of many is a prediction. A state's shares are as the DFT code divides it among the atoms, and another division would give other shares.", "zero_of_the_shifts": "The blank only adds HfO₂ to HfO₂, which should shift nothing, yet its vacuum step lies 0.26 ± 0.05 V from that of the stack with no layer, for an unknown cause. So the zero of these shifts is unsure by about that much, and those from the blank were mostly more negative than the measured ones.", "threshold_shift_of_all_cells_V": {"mean": -0.648, "standard_error": 0.08, "cells": 126, "mean_from_the_stack_with_no_layer": -0.387}, "r2SCAN": {"vacuum_step_hafnia_less_silica_eV": -0.382, "slab_gap_eV": 2.667, "highest_filled_state_shares": {"O": 0.95, "Si": 0.01, "Hf": 0.04, "V": 0.0, "Sr": 0.01}, "lowest_empty_state_shares": {"O": 0.26, "Si": 0.01, "Hf": 0.02, "V": 0.71, "Sr": 0.0}, "threshold_shift_V": -1.111, "largest_force_left_eV_per_angstrom": 0.065, "dopants": {"Sr": {"effective_coordination_number": 4.69, "oxygen_bond_angstrom": 2.509, "share_of_its_oxygens_on_Si": 0.35, "share_of_its_oxygens_on_Hf": 0.53}, "V": {"effective_coordination_number": 3.76, "oxygen_bond_angstrom": 1.706, "share_of_its_oxygens_on_Si": 0.27, "share_of_its_oxygens_on_Hf": 0.4}}, "Si_O_Si_bridges": 43, "oxygens_on_one_Si": 10, "O_O_bonds": 0}, "HSE06_on_that_structure": {"vacuum_step_hafnia_less_silica_eV": -0.446, "slab_gap_eV": 3.915}, "structure_from_the_learned_potentials": {"cell_angstrom": [10.5, 10.5, 30.0], "elements": "O Si Si O O Si Si O O Si O O Si O O O O O Si O O O O O O O O O Si O O Si O O O Si Si O O O Si O O O Si O O Si O O Si Si Si O Si O O O O Si O O Si Si Si O Si Si O O O O Hf Hf O Hf Hf O O O Hf Hf O O O O O O O O O O Hf O O O Hf Hf Hf O O O O O O Hf O Hf O O O O O O O O O Hf Hf Hf O O O Hf O O O Hf O O Hf Hf Hf O O Hf O O Hf O O Hf O Hf V O O O Sr O O V O O O V O O O Sr V Sr O O Sr O", "tags": "1000101111101001001100001010101011101111000010000101110001101010001001101211121122121222121222211212211122211212112222212111111212112122221111221111111111111111111111", "positions_angstrom": [[10.426, 0.253, 9.95], [2.773, 7.508, 6.283], [5.548, 6.995, 7.087], [3.584, 1.217, 8.028], [0.099, 2.852, 9.807], [3.217, 6.475, 8.793], [10.217, 4.267, 10.491], [10.218, 7.158, 12.408], [4.287, 10.353, 10.264], [4.674, 9.812, 11.765], [7.561, 2.624, 9.376], [2.497, 7.604, 7.882], [3.452, 7.86, 17.247], [8.548, 8.969, 6.125], [0.393, 4.509, 6.861], [0.325, 1.643, 12.086], [6.854, 7.806, 7.599], [10.115, 5.268, 9.224], [3.746, 1.23, 9.631], [4.746, 8.179, 11.504], [9.142, 8.653, 8.695], [6.147, 5.694, 6.325], [2.276, 0.732, 5.895], [8.913, 0.657, 7.662], [0.785, 4.712, 11.627], [10.33, 0.14, 5.518], [8.82, 4.201, 11.297], [8.212, 4.478, 7.569], [10.281, 0.352, 12.894], [4.796, 1.503, 5.745], [7.054, 4.451, 13.233], [2.027, 4.667, 6.815], [3.09, 6.463, 10.363], [8.762, 10.475, 12.487], [4.849, 2.334, 10.061], [0.05, 9.358, 9.116], [6.048, 3.278, 9.572], [3.813, 10.274, 12.98], [6.275, 10.074, 12.102], [2.27, 7.663, 12.378], [6.69, 4.342, 7.026], [7.545, 0.778, 5.402], [4.416, 7.71, 6.131], [2.776, 3.269, 6.405], [7.497, 0.502, 11.641], [5.593, 3.934, 8.168], [2.401, 5.958, 5.847], [9.656, 5.201, 7.677], [9.346, 6.672, 7.066], [7.295, 2.069, 12.013], [8.824, 0.057, 6.13], [0.723, 1.546, 10.511], [0.852, 8.187, 11.829], [0.754, 8.356, 10.202], [1.202, 10.078, 6.223], [2.55, 5.073, 8.303], [4.798, 6.534, 8.447], [0.703, 9.604, 12.552], [2.301, 1.529, 10.282], [6.364, 1.635, 6.158], [6.328, 4.302, 10.803], [6.475, 1.238, 7.741], [7.418, 3.677, 11.887], [3.366, 1.736, 6.512], [7.773, 1.135, 8.724], [0.888, 9.844, 7.813], [3.618, 7.008, 11.788], [8.456, 7.984, 7.391], [6.737, 3.186, 5.914], [4.413, 6.003, 12.709], [7.674, 0.211, 10.04], [1.851, 8.677, 5.629], [4.632, 3.335, 20.523], [4.523, 2.188, 24.173], [5.971, 1.71, 17.513], [8.079, 3.359, 20.44], [1.01, 8.454, 20.527], [2.772, 1.039, 24.597], [8.678, 4.776, 16.324], [2.655, 7.222, 20.336], [2.77, 10.105, 23.069], [6.275, 10.104, 23.068], [4.714, 10.002, 19.0], [4.523, 3.441, 22.591], [10.426, 0.612, 14.471], [6.275, 8.731, 24.538], [9.773, 8.73, 24.549], [8.034, 8.693, 22.586], [1.487, 5.626, 14.192], [2.771, 6.292, 24.598], [6.362, 4.693, 20.957], [4.523, 0.716, 22.782], [9.77, 4.85, 23.074], [8.022, 5.969, 22.778], [6.274, 1.039, 24.596], [4.137, 7.698, 15.818], [8.05, 8.446, 20.367], [4.522, 7.438, 24.17], [7.301, 3.111, 17.168], [1.015, 8.692, 22.586], [8.025, 3.443, 22.589], [8.045, 9.998, 19.036], [6.273, 9.84, 20.955], [8.323, 2.077, 18.721], [1.022, 0.72, 22.78], [2.769, 4.852, 23.076], [4.521, 5.966, 22.783], [0.837, 3.399, 20.475], [6.143, 7.349, 20.739], [6.274, 3.48, 24.544], [3.768, 1.825, 19.772], [8.025, 0.719, 22.777], [9.753, 9.854, 20.982], [7.686, 7.239, 18.726], [1.022, 3.441, 22.594], [2.768, 8.732, 24.537], [6.272, 6.291, 24.596], [8.025, 2.186, 24.171], [6.272, 4.852, 23.073], [6.212, 6.026, 19.265], [4.524, 8.691, 22.586], [2.915, 4.333, 17.072], [0.914, 9.742, 19.026], [6.366, 0.652, 19.198], [2.856, 1.43, 17.049], [9.69, 2.089, 20.803], [9.686, 4.6, 20.922], [8.024, 7.438, 24.169], [9.869, 7.427, 20.177], [9.768, 3.478, 24.547], [9.856, 0.659, 19.356], [2.701, 0.373, 18.848], [1.019, 7.439, 24.17], [2.757, 4.356, 20.894], [9.769, 6.287, 24.598], [9.773, 10.1, 23.071], [9.772, 1.035, 24.598], [1.02, 5.967, 22.782], [4.51, 8.595, 20.433], [0.998, 4.719, 18.987], [6.366, 2.146, 20.538], [2.77, 5.608, 18.977], [2.772, 3.481, 24.549], [1.022, 2.185, 24.176], [0.266, 5.567, 13.135], [4.614, 4.688, 19.012], [10.072, 0.612, 17.188], [3.149, 2.902, 14.866], [3.881, 10.346, 15.307], [1.148, 1.785, 19.271], [2.805, 9.823, 20.878], [2.402, 2.919, 16.317], [0.588, 2.897, 16.072], [7.33, 6.632, 14.76], [4.515, 7.297, 18.52], [9.991, 1.577, 15.869], [8.41, 2.156, 15.728], [6.292, 4.276, 15.762], [7.527, 4.485, 18.713], [4.004, 5.388, 14.981], [7.701, 5.047, 14.952], [6.681, 6.799, 12.38], [9.424, 4.948, 13.888], [2.958, 9.386, 17.381], [9.743, 6.116, 18.077], [2.153, 6.896, 17.557]]}, "structure_after_r2SCAN": {"cell_angstrom": [10.5, 10.5, 30.0], "elements": "O Si Si O O Si Si O O Si O O Si O O O O O Si O O O O O O O O O Si O O Si O O O Si Si O O O Si O O O Si O O Si O O Si Si Si O Si O O O O Si O O Si Si Si O Si Si O O O O Hf Hf O Hf Hf O O O Hf Hf O O O O O O O O O O Hf O O O Hf Hf Hf O O O O O O Hf O Hf O O O O O O O O O Hf Hf Hf O O O Hf O O O Hf O O Hf Hf Hf O O Hf O O Hf O O Hf O Hf V O O O Sr O O V O O O V O O O Sr V Sr O O Sr O", "tags": "1000101111101001001100001010101011101111000010000101110001101010001001101211121122121222121222211212211122211212112222212111111212112122221111221111111111111111111111", "positions_angstrom": [[10.416, 0.253, 9.943], [2.773, 7.508, 6.283], [5.548, 6.995, 7.087], [3.584, 1.217, 8.028], [0.001, 2.836, 9.851], [3.217, 6.475, 8.793], [10.167, 4.276, 10.506], [10.171, 7.152, 12.385], [4.182, 10.343, 10.265], [4.595, 9.842, 11.776], [7.556, 2.627, 9.366], [2.497, 7.604, 7.882], [2.968, 7.922, 17.301], [8.548, 8.969, 6.125], [0.393, 4.509, 6.861], [0.294, 1.603, 12.117], [6.854, 7.806, 7.599], [10.115, 5.268, 9.224], [3.7, 1.241, 9.636], [4.707, 8.209, 11.536], [9.142, 8.653, 8.695], [6.147, 5.694, 6.325], [2.276, 0.732, 5.895], [8.913, 0.657, 7.662], [0.734, 4.693, 11.646], [10.33, 0.14, 5.518], [8.757, 4.281, 11.292], [8.212, 4.478, 7.569], [10.197, 0.34, 12.942], [4.796, 1.503, 5.745], [6.991, 4.462, 13.247], [2.027, 4.667, 6.815], [3.088, 6.488, 10.363], [8.697, 10.455, 12.469], [4.845, 2.306, 10.056], [0.05, 9.358, 9.116], [6.035, 3.265, 9.572], [3.712, 10.3, 12.974], [6.184, 10.164, 12.077], [2.234, 7.682, 12.382], [6.69, 4.342, 7.026], [7.545, 0.778, 5.402], [4.416, 7.71, 6.131], [2.776, 3.269, 6.405], [7.447, 0.529, 11.636], [5.593, 3.934, 8.168], [2.401, 5.958, 5.847], [9.656, 5.201, 7.677], [9.346, 6.672, 7.066], [7.306, 2.1, 12.004], [8.824, 0.057, 6.13], [0.681, 1.548, 10.539], [0.807, 8.194, 11.852], [0.743, 8.372, 10.22], [1.202, 10.078, 6.223], [2.55, 5.073, 8.303], [4.798, 6.534, 8.447], [0.626, 9.584, 12.624], [2.258, 1.598, 10.265], [6.364, 1.635, 6.158], [6.282, 4.295, 10.8], [6.475, 1.238, 7.741], [7.374, 3.711, 11.9], [3.366, 1.736, 6.512], [7.773, 1.135, 8.724], [0.888, 9.844, 7.813], [3.585, 7.028, 11.804], [8.456, 7.984, 7.391], [6.737, 3.186, 5.914], [4.372, 6.032, 12.74], [7.647, 0.214, 10.036], [1.851, 8.677, 5.629], [4.244, 3.44, 20.609], [4.058, 2.307, 24.26], [5.762, 1.817, 17.6], [7.687, 3.526, 20.5], [0.517, 8.584, 20.62], [2.307, 1.159, 24.684], [8.487, 4.83, 16.381], [2.184, 7.333, 20.404], [2.304, 10.225, 23.157], [5.81, 10.223, 23.155], [4.215, 9.938, 19.042], [4.057, 3.56, 22.678], [10.247, 0.627, 14.519], [5.81, 8.85, 24.625], [9.308, 8.849, 24.636], [7.568, 8.812, 22.674], [1.41, 5.66, 14.19], [2.305, 6.411, 24.686], [5.904, 4.812, 21.023], [4.058, 0.836, 22.869], [9.305, 4.97, 23.161], [7.557, 6.088, 22.866], [5.808, 1.158, 24.683], [3.673, 7.761, 15.878], [7.558, 8.656, 20.435], [4.057, 7.558, 24.257], [7.072, 3.21, 17.243], [0.549, 8.812, 22.674], [7.56, 3.562, 22.676], [7.55, 10.3, 19.185], [5.758, 9.962, 21.044], [8.275, 2.472, 18.708], [0.556, 0.839, 22.868], [2.304, 4.971, 23.164], [4.056, 6.085, 22.87], [0.387, 3.518, 20.57], [5.668, 7.464, 20.821], [5.809, 3.6, 24.631], [3.66, 1.804, 19.72], [7.559, 0.839, 22.865], [9.306, 9.986, 21.061], [7.2, 7.447, 18.805], [0.556, 3.561, 22.681], [2.303, 8.851, 24.625], [5.807, 6.41, 24.684], [7.559, 2.306, 24.259], [5.807, 4.972, 23.16], [5.756, 6.166, 19.326], [4.058, 8.81, 22.674], [2.559, 4.432, 17.133], [0.462, 9.858, 19.106], [5.687, 0.773, 19.334], [2.506, 1.513, 17.123], [9.255, 2.204, 20.931], [9.245, 4.754, 21.007], [7.559, 7.558, 24.256], [9.374, 7.582, 20.27], [9.303, 3.598, 24.635], [9.433, 0.822, 19.44], [2.276, 0.429, 18.908], [0.554, 7.559, 24.258], [2.326, 4.388, 20.944], [9.304, 6.406, 24.686], [9.307, 10.22, 23.159], [9.307, 1.155, 24.686], [0.555, 6.086, 22.87], [3.997, 8.634, 20.552], [0.55, 4.817, 19.057], [6.026, 2.3, 20.589], [2.326, 5.681, 19.035], [2.307, 3.6, 24.636], [0.556, 2.305, 24.263], [0.184, 5.567, 13.145], [4.179, 4.779, 19.112], [9.757, 0.731, 17.25], [2.917, 2.973, 14.94], [3.38, 10.334, 15.294], [0.831, 1.881, 19.457], [2.346, 9.951, 20.956], [2.107, 3.004, 16.359], [0.312, 2.956, 16.041], [7.227, 6.678, 14.758], [4.027, 7.331, 18.554], [9.71, 1.635, 15.888], [8.142, 2.236, 15.713], [6.097, 4.386, 15.747], [7.067, 4.665, 18.741], [3.811, 5.44, 15.015], [7.544, 5.081, 14.99], [6.649, 6.83, 12.396], [9.348, 4.999, 13.934], [2.458, 9.452, 17.417], [9.298, 6.276, 18.188], [1.669, 6.968, 17.623]]}, "run_times": ["melt and quench of 2 cells with the learned potential PET-MAD, 64 runs (166 atoms): 2,007 to 5,670 s each on 4 vCPUs (AMD EPYC, Intel Xeon).", "r²SCAN relaxation, 128 runs (166 atoms): 115 to 1,144 s each on 16 vCPUs (AMD EPYC, Intel Xeon).", "HSE06 single point, 4 runs (166 atoms): 723 to 1,045 s each on 16 vCPUs (AMD EPYC, Intel Xeon)."]}